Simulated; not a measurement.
{"formula": "BaTb2Mn2O7", "space_group": "C2/m", "property": "magnetic ground state among collinear orders", "method": {"name": "r²SCAN+U (U = 1.7 eV on Mn)", "program": "our DFT code", "known_error": "On oxides and halides with a U in our tests, it told rightly whether a magnet has a net moment or is an antiferromagnet in 158 of 184, missed measured ordered moments by 0.3 μB on average, and gave an order to 10 of 11 that really have none. Its competing phases and elements may have used one too. Put on one zero, their energies agreed within 0.13 meV per atom in nine of ten, but about one magnetic run in fifty ended in another state."}, "notes": ["The moments are spins alone, and a site's is that within a sphere whose radius is about 0.4 of its atom's shortest bond.", "The polarisation is averaged over about 0.1 eV.", "Tb is calculated as trivalent, with its 4f electrons held in the core, so their moment and levels are left out. Its PAW file is pslibrary's, regenerated with an added f projector that was set by agreement with VASP."], "caution": "Some of these results are doubtful; see the notes after them.", "structure": {"cell": {"a": 5.582, "b": 19.807, "c": 5.508, "beta": 89.98}, "sites": [["Ba", "4i", 0.2418, 0, 0.2536], ["Tb", "8j", 0.2243, 0.1831, 0.2685], ["Mn", "8j", 0.2456, 0.3964, 0.2457], ["O", "4g", 0, 0.1073, 0], ["O", "4g", 0, 0.3744, 0], ["O", "4h", 0, 0.1005, 0.5], ["O", "4h", 0, 0.3825, 0.5], ["O", "4i", 0.2785, 0, 0.7619], ["O", "8j", 0.1784, 0.21, 0.7225]], "relaxed_in": "r²SCAN+U (U = 1.7 eV on Mn)", "starting_structure": "a calculated one from the Materials Project"}, "values": {"magnetic_order_without_4f_moments": "ferromagnetic", "kind_of_order_is_decided_in_this_method": false, "net_moment_without_4f_moments_μB_per_formula_unit": 8.0, "magnetisation_without_4f_moments_T": 0.61, "site_moments_without_4f_moments_μB": {"Mn": 3.49}, "spin_polarisation_at_fermi_level_percent_without_4f_moments": 100, "whole_band_gap_of_the_insulating_spin_eV": 3.83, "list_of_orders": [{"order": "parallel spins", "energy_meV_per_magnetic_atom": 0}, {"order": "spins opposed in none of the Mn–Mn pairs at 3.86 Å, none at 3.92 Å, none at 4.00 Å, none at 4.10 Å and all at 6.40 Å", "energy_meV_per_magnetic_atom": 0.0}, {"order": "spins opposed in all of the Mn–Mn pairs at 3.86 Å, half at 3.92 Å, none at 4.00 Å, none at 4.10 Å and half at 6.40 Å", "energy_meV_per_magnetic_atom": 87}, {"order": "spins opposed in none of the Mn–Mn pairs at 3.86 Å, none at 3.92 Å, none at 4.00 Å, all at 4.10 Å and none at 6.40 Å", "energy_meV_per_magnetic_atom": 101}, {"order": "spins opposed in all of the Mn–Mn pairs at 3.86 Å, all at 3.92 Å, all at 4.00 Å, all at 4.10 Å and all at 6.40 Å", "energy_meV_per_magnetic_atom": 354}]}, "ground_state": {"method": "r²SCAN+U", "program": "our DFT code", "energy_above_hull_meV_per_atom": 14}, "notes_on_the_results": {"notes": ["By their coarse meshes of k-points, the list's energies can be several meV off.", "The magnetic order is undecided, since the lowest states are too close to rank with confidence. One of them has opposed spins and no net moment, and the values are for another. The pairs that O bridges at over 140° are Mn–O–Mn at 3.85 to 4.10 Å (155 to 176°).", "This is the lowest state found from 20 collinear starts. The list's distances and energies, per Mn, are from rougher runs with fewer k-points, on the structure relaxed from parallel spins. With the two compared states relaxed and with the full k-points, the best other state lies within 0.1 meV per Mn of it. The list leaves out further states, from +102 up.", "The electrons with a U may settle in several states, and this is the lowest that a search found in this cell.", "It is a half-metal, with its gap in the minority spin.", "The crystal comes out as a metal with its U, which suits insulators: a U favours moments, and an order of charges or orbitals that would open a gap can be missed."]}}